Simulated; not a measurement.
{"formula": "ZrMo2", "space_group": "Fd-3m", "property": "the elastic constants, and the bulk, shear and Young's moduli, in HSE06+D3", "method": {"name": "small strains in HSE06, starting from the crystal as relaxed in HSE06+D3", "program": "dft", "run_in": "HSE06+D3", "as_run": ["The DFT code strained the relaxed crystal in HSE06+D3. Its stresses are corrected for a coarse k-mesh by runs of r²SCAN+rVV10. r²SCAN has next to no gap there, so that correction is rough."], "in_general": "The crystal is relaxed in HSE06, with D3 dispersion if its ground state is in HSE06+D3 or has layers, chains or molecules, and strained slightly along each independent direction, in its magnetic order. Each cell's atoms are relaxed on a coarse k-mesh, and r²SCAN's change of stress on a fine one corrects for that, except in magnetic, correlated or nearly gapless insulators. The moduli are Hill's means at 0 K. The DFT code relaxes the crystal and each strained cell's atoms, and gives the stresses. Our own scripts combine them and fit the constants."}, "caution": "Some of these results are doubtful; see the notes after them.", "values": {"bulk_modulus_in_HSE06+D3_in_GPa": 224, "shear_modulus_in_HSE06+D3_in_GPa": 74, "Young's_modulus_in_HSE06+D3_in_GPa": 201}, "structure": {"origin_choice": 2, "cell": {"a": 7.459}, "sites": [["Zr", "8a", 0.125, 0.125, 0.125], ["Mo", "16d", 0.5, 0.5, 0.5]], "relaxed_in": "HSE06+D3", "starting_structure": "a measured one from the Crystallography Open Database"}, "notes_on_the_results": {"notes": ["The DFT code strained the relaxed crystal in HSE06+D3. Its stresses are corrected for a coarse k-mesh by runs of r²SCAN+rVV10. r²SCAN has next to no gap there, so that correction is rough.", "Elastic constants in GPa (atoms relaxed under strains of about 2%): C₁₁ = 309, C₁₂ = 182, C₄₄ = 82.3.", "A polycrystal, by Hill's mean: bulk modulus 224 GPa, shear modulus 74.2 GPa, Young's modulus 201 GPa, Poisson's ratio 0.35.", "With 216 k-points on the coarse mesh in place of 125, the bulk and shear moduli are 224 and 72.6 GPa, and single strains' stiffnesses move by up to 3%.", "Held at the hybrid's lattice and not its own, and with its atoms relaxed, r²SCAN+rVV10 gives a bulk modulus of 239 GPa and a shear modulus of 67.0 GPa."], "on_the_method": {"caveats": ["With 216 k-points on the coarse mesh in place of 125, the bulk and shear moduli are 224 and 72.6 GPa, and single strains' stiffnesses move by up to 3%."]}}, "run_times": {"this_calculation": ["r²SCAN+rVV10 relaxation in a fixed cell for the elastic constants, 3 runs (6 atoms, 13×13×13 k-mesh): from 7 s (1 step) to 28 s (3 steps) on 16 vCPUs, summing to 56 s.", "HSE06+D3 relaxation in a fixed cell for the elastic constants, 2 runs (6 atoms, 5×5×5 k-mesh, 1 step): 18 to 20 s each on 16 vCPUs (AMD EPYC).", "r²SCAN+rVV10 single point for the elastic constants, 4 runs (6 atoms): from 5 s (5×5×5 k-mesh) to 8 s (6×6×6 k-mesh) on 4 vCPUs, summing to 25 s.", "r²SCAN+rVV10 single point for the elastic constants, 2 runs (6 atoms, 13×13×13 k-mesh): 5 s each on 16 vCPUs (AMD EPYC).", "HSE06+D3 single point for the elastic constants, 2 runs (6 atoms, 6×6×6 k-mesh): 44 to 67 s each on 16 vCPUs.", "Together these used 59 vCPU-minutes."]}}